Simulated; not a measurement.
{"formula": "Rb2Tm2ZrS6", "space_group": "C2/m", "property": "band gap", "method": {"name": "HSE06, without phonons or spin–orbit coupling", "program": "our DFT code", "known_error": "In our tests on six semiconductors with 4f electrons in the core, HSE06's gap was narrower than the measured one, mostly an edge of absorption, by 0.35 eV on average and by up to 0.6."}, "notes": ["Real 4f levels can lie within the gap, and absorb light below it.", "Coordinates of k are in the reciprocal axes of the conventional cell.", "The remaining notes are on the crystal's structure and ground state.", "Tm is calculated as trivalent, with its 4f electrons held in the core, so their moment and levels are left out. Its PAW file is pslibrary's, regenerated with an added f projector that was set by agreement with VASP.", "Tm's empty 4f level may really lie below the conduction band, and narrow the gap."], "structure": {"cell": {"a": 6.7, "b": 11.555, "c": 8.081, "beta": 106.39}, "sites": [["Rb", "4g", 0, 0.1694, 0], ["Tm", "4h", 0, 0.3334, 0.5], ["Zr", "2c", 0, 0, 0.5], ["S", "4i", 0.2575, 0, 0.3139], ["S", "8j", 0.2248, 0.1605, 0.6868]], "relaxed_in": "r²SCAN+rVV10", "starting_structure": "a calculated one from the Alexandria database"}, "values": {"band_gap_eV": 2.77, "gap_type": "indirect", "valence_top_at": "Γ", "conduction_bottom_at": "zone-boundary point k = (0, 1, 0)", "least_direct_gap_eV": 3.17, "least_direct_gap_at": "zone-boundary point k = (0, 1, 0)"}, "ground_state": {"method": "r²SCAN+rVV10", "program": "our DFT code", "energy_above_hull_meV_per_atom": 0, "band_gap_eV": 2.19, "magnetic_order_without_4f_moments": "none"}, "run_times": {"this_property": ["Our DFT code, HSE06 single point with band energies (11 atoms, 36 k-points, bands at 3 k-points): 1.8 min on 16 vCPUs (Intel Xeon)."]}}